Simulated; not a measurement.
{"formula": "Mg3PdAu", "space_group": "Cmcm", "property": "relaxed structure and formation energy", "method": {"name": "r²SCAN", "program": "dft", "known_error": "On alloys and other crystals with few anions or none in our tests, it missed measured formation enthalpies by 0.05 eV per atom and volumes by 1.5% on average. Its competing phases and elements may have used any of our builds. Put on one zero, their energies agreed within 0.13 meV per atom in nine of ten, but about one magnetic run in fifty ended in another state."}, "notes": ["A learned potential took the relaxation's first steps, and DFT finished it. No distortion of lower symmetry was looked for, except any that an order of spins or orbitals brings, so the crystal may be unstable against one.", "The values with spin–orbit coupling rest on a further run, with no atom moved. All the others leave it out.", "The hull is built from a list of measured and predicted phases of these elements, in the same method. Most of those were relaxed by a learned potential and then loosely by DFT, which in a few left the potential's cell as it was.", "In our tests the cohesive energies of 22 transition metals missed by 0.4 eV per atom on average, and a compound carries its elements' errors in proportion.", "The states at the Fermi level are averaged over about 0.1 eV.", "A label such as Mg1 counts that element's sites, in the structure's order.", "The formation energy is relative to hcp Mg, fcc Pd (ferromagnetic in r²SCAN, unlike the real metal; the moments lower that metal by about 10 meV per Pd atom) and fcc Au.", "Our list of phases has no other structure of this formula, so none was compared."], "structure": {"cell": {"a": 4.7, "b": 15.806, "c": 4.699}, "sites": [["Mg", "4c", 0, 0.0604, 0.25], ["Mg", "4c", 0, 0.2494, 0.25], ["Mg", "4c", 0, 0.4375, 0.25], ["Pd", "4c", 0, 0.8505, 0.25], ["Au", "4c", 0, 0.6523, 0.25]], "relaxed_in": "r²SCAN", "before_relaxation": {"source": "a calculated one from the Alexandria database", "space_group": "Cmcm", "cell": {"a": 4.764, "b": 15.7, "c": 4.769}, "sites": [["Mg", "4c", 0, 0.0589, 0.25], ["Mg", "4c", 0, 0.2493, 0.25], ["Mg", "4c", 0, 0.4387, 0.25], ["Pd", "4c", 0, 0.852, 0.25], ["Au", "4c", 0, 0.6513, 0.25]]}}, "values": {"formation_energy_eV_per_atom": -0.557, "energy_above_hull_meV_per_atom": 37, "cohesive_energy_eV_per_atom": 3.09, "band_gap_eV": 0.0, "states_at_fermi_level_per_eV_per_atom": 0.28, "unenhanced_sommerfeld_coefficient_mJ_per_K2_per_mol_of_atoms": 0.66, "density_g_per_cm3": 7.16, "volume_Å3_per_atom": 17.45, "magnetic_order": "none", "formation_energy_with_spin_orbit_eV_per_atom": -0.562, "band_gap_with_spin_orbit_eV": 0.0, "states_at_fermi_level_with_spin_orbit_per_eV_per_atom": 0.28, "dimensions_of_bonding": 3, "is_polar": false, "nearest_neighbours_Å": {"Mg–Pd": 2.72, "Mg–Au": 2.75}, "neighbours": {"Mg1": "3 Pd (2 at 2.74 and 1 at 3.32 Å), 2 Au at 2.76 Å and 9 Mg at 2.99 to 3.32 Å", "Mg2": "4 Au (2 at 2.81 and 2 at 2.82 Å), 4 Pd (2 at 2.83 and 2 at 2.84 Å) and 6 Mg (1 at 2.97, 1 at 2.99 and 4 at 3.32 Å)", "Mg3": "2 Pd at 2.72 Å, 3 Au (2 at 2.75 and 1 at 3.40 Å) and 9 Mg at 2.97 to 3.32 Å", "Pd": "9 Mg (8 at 2.72 to 2.84 and 1 at 3.32 Å) and 5 Au (1 at 3.13 and 4 at 3.32 Å)", "Au": "9 Mg (8 at 2.75 to 2.82 and 1 at 3.40 Å) and 5 Pd (1 at 3.13 and 4 at 3.32 Å)"}, "lowest_mixture_of_other_formulas": [{"formula": "Mg4PdAu2", "space_group": "R-3m", "share_of_atoms": 0.467, "formation_energy_eV_per_atom": -0.615, "structure_is_from": "Alexandria"}, {"formula": "Mg3Au", "space_group": "P6_3cm", "share_of_atoms": 0.267, "formation_energy_eV_per_atom": -0.434, "structure_is_from": "the Materials Project"}, {"formula": "MgPd", "space_group": "Pm-3m", "share_of_atoms": 0.267, "formation_energy_eV_per_atom": -0.717, "structure_is_from": "the Materials Project"}], "energy_above_that_mixture_meV_per_atom": 37}, "notes_on_the_results": {"notes": ["No lower state came from starting with parallel or opposed spins."]}, "run_times": {"relaxation_and_ground_state": ["The learned potential PET-MAD, first guess at the structure, which DFT may not use (10 atoms): 10 s on 4 vCPUs (AMD EPYC).", "r²SCAN single point, 9 runs (10 atoms): from 13 s (224 k-points, light settings) to 35 s (224 k-points, spin-polarised, light settings) on 4 vCPUs (AMD EPYC), summing to 3.0 min.", "r²SCAN single point, 4 runs (20 atoms, spin-polarised, light settings): from 15 s (112 k-points) to 31 s (144 k-points) on 16 vCPUs (AMD EPYC), summing to 84 s.", "r²SCAN relaxation (10 atoms, 216 k-points, 6 steps): 12 s on 16 vCPUs (AMD EPYC).", "r²SCAN single point with band energies (10 atoms, 280 k-points, bands at 238 k-points): 6 s on 16 vCPUs (AMD EPYC).", "r²SCAN single point with density of states (10 atoms, 100 k-points, 800-point k-mesh for the density of states): 9 s on 16 vCPUs (AMD EPYC).", "r²SCAN+SOC single point with density of states (10 atoms, 100 k-points, 800-point k-mesh for the density of states): 22 s on 16 vCPUs (AMD EPYC).", "Together these used 48 vCPU-minutes."]}}